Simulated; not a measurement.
{"formula": "C10H14Cl2CoN2O2", "space_group": "P-1", "property": "orbital make-up of the electronic states", "method": {"name": "r²SCAN+rVV10, with Löwdin's projections of the states", "program": "our DFT code", "known_error": "In our tests on 61 crystals, our DFT code and VASP agreed within 0.05 eV on a centre and 1 point on a share nine times in ten, but another choice of orbitals often changes a share by 10 to 60% of itself, and typically moves a centre by 0.1 eV, or by 0.3 for an early metal's d and 0.7 for a metal's p."}, "notes": ["Our DFT code projects the states on free atoms' orbitals, made orthogonal by Löwdin's method, and our own script averages over energy, so counts and shares are approximate.", "A shell's centre is the mean energy of the middle 80% of its filled states, over all its element's atoms, and its marks are the means around their 10% and 90% points. Its count includes its share of the bonds, so a formally empty shell has one too.", "Energies are from the valence-band top, and states are counted down to −12 eV. A shell may have gaps between its marks, so its centre is a mean and needn't be a level. Weight in a distant band can pull a mark far out, and the centre too.", "The shares of the highest filled and the lowest empty state are means over any states that are degenerate with them. Those within 0.3 eV can differ, since a flatter band nearby can outweigh that state.", "The rest of the states lies in shells that aren't named, such as most elements' outer s, or in no orbital, as between the atoms. Most metals' empty p shells aren't projected on, so their neighbours' counts and shares take in part of that weight.", "The remaining notes are on the crystal's structure and ground state.", "Without a U, the gap in r²SCAN+rVV10 of a compound with moments on an open d shell can be several times too narrow.", "r²SCAN+rVV10 can choose the wrong magnetic order, or give one to a crystal that really has none."], "caution": "Some of these results are doubtful; see the notes after them.", "values": {"filled_shells": {"N 2p": {"electrons_per_atom": 3.6, "centre_eV": -5.26, "lower_mark_eV": -10.6, "upper_mark_eV": -2.2}, "H 1s": {"electrons_per_atom": 0.6, "centre_eV": -6.97, "lower_mark_eV": -10.6, "upper_mark_eV": -3.8}, "Co 3d": {"electrons_per_atom": 7.2, "centre_eV": -1.85, "lower_mark_eV": -4.6, "upper_mark_eV": -0.1}, "C 2p": {"electrons_per_atom": 2.9, "centre_eV": -5.68, "lower_mark_eV": -10.6, "upper_mark_eV": -2.1}, "O 2p": {"electrons_per_atom": 5.0, "centre_eV": -5.78, "lower_mark_eV": -9.1, "upper_mark_eV": -2.7}, "Cl 3p": {"electrons_per_atom": 5.7, "centre_eV": -2.3, "lower_mark_eV": -3.5, "upper_mark_eV": -1.5}}, "shares_within_0.3_eV_of_the_valence_band_top_percent": {"Co 3d": 88, "Cl 3p": 6, "C 2p": 2, "O 2p": 1, "N 2p": 1, "the rest": 1}, "shares_within_0.3_eV_of_the_conduction_band_bottom_percent": {"Co 3d": 89, "C 2p": 6, "O 2p": 2, "N 2p": 1, "Cl 3p": 1, "the rest": 1}, "shares_of_the_highest_filled_state_percent": {"Co 3d": 85, "Cl 3p": 7, "C 2p": 4, "O 2p": 2, "N 2p": 1, "the rest": 1}, "shares_of_the_lowest_empty_state_percent": {"Co 3d": 88, "C 2p": 6, "O 2p": 2, "N 2p": 1, "Cl 3p": 1, "the rest": 1}}, "structure": {"cell": {"a": 6.098, "b": 6.448, "c": 8.397, "alpha": 108.15, "beta": 103.51, "gamma": 97.77}, "sites": [["N", "2i", 0.0284, 0.148, 0.2672], ["H", "2i", 0.0895, 0.3827, 0.7628], ["H", "2i", 0.2475, 0.4074, 0.047], ["H", "2i", 0.2975, 0.7878, 0.4564], ["H", "2i", 0.3246, 0.9267, 0.7736], ["H", "2i", 0.3834, 0.2327, 0.333], ["H", "2i", 0.4161, 0.2469, 0.0038], ["H", "2i", 0.4398, 0.3916, 0.6555], ["Co", "1a", 0, 0, 0], ["C", "2i", 0.0733, 0.3165, 0.6241], ["C", "2i", 0.1425, 0.7755, 0.4979], ["C", "2i", 0.1579, 0.8555, 0.6747], ["C", "2i", 0.2378, 0.2349, 0.386], ["C", "2i", 0.2675, 0.3223, 0.5643], ["O", "2i", 0.2746, 0.2591, 0.0395], ["Cl", "2i", 0.2739, 0.7622, 0.0704]], "relaxed_in": "r²SCAN+rVV10", "starting_structure": "a measured one from the Crystallography Open Database"}, "ground_state": {"method": "r²SCAN+rVV10", "program": "our DFT code", "energy_above_hull_meV_per_atom": 167, "magnetic_order": "antiferromagnetic"}, "notes_on_the_results": {"notes": ["What a shell has below the lowest energy that is counted, as in the 2s bands of N, O and F, is left out, so its count can be short. That limit may run through a band here, so the marks and centres of N 2p, H 1s and C 2p may depend on it.", "The remaining notes are on the crystal's structure and ground state.", "Its volume ends 6% smaller than in the measured structure from which it began. The calculation leaves out thermal and zero-point expansion."]}, "run_times": {"this_property": ["Our DFT code, r²SCAN+rVV10 single point with density of states (62 atoms, 48 k-points, 384-point k-mesh for the density of states, spin-polarised): 3.8 min on 16 vCPUs (AMD EPYC)."]}}